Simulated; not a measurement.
{"formula": "Tl4TeIF", "space_group": "P2_1/m", "property": "electric field gradients and quadrupole couplings", "method": {"name": "r²SCAN+rVV10", "program": "dft", "known_error": "In our tests on 74 crystals, 83 quadrupole couplings of various elements lay typically 10% from the measured ones, and within 25% four times in five, though small ones can be far off."}, "notes": ["The gradients are for atoms at rest. Vzz is the tensor's principal value of largest size. A coupling is the size of eQVzz/h, for the isotope's tabulated quadrupole moment Q (Stone, IAEA, INDC(NDS)-0833, 2021). A site's number counts its element's sites in the structure's order.", "Spin–orbit coupling is left out, which can move the gradients at and beside Tl, Te and I. In our tests it moved some heavy elements' by next to nothing, and Bi's in Bi₂Se₃ by over half.", "We haven't compared a gradient at Tl1, Tl2 and Tl3 with measurement, so the known error doesn't cover it.", "The remaining notes are on the crystal's structure and ground state.", "Without spin–orbit coupling, a narrow gap in r²SCAN+rVV10 of a compound of Sb, Te, Hg or Tl can be too wide as well as too narrow.", "With spin–orbit coupling a gap in r²SCAN+rVV10 is usually too narrow, so it needn't be nearer the real one than the gap without."], "caution": "Some of these results are doubtful; see the notes after them.", "structure": {"cell": {"a": 6.823, "b": 7.122, "c": 10.072, "beta": 113.3}, "sites": [["Tl", "2e", 0.135, 0.25, 0.4416], ["Tl", "2e", 0.1426, 0.25, 0.8752], ["Tl", "4f", 0.4063, 0.0154, 0.2475], ["Te", "2e", 0.7486, 0.25, 0.5423], ["I", "2e", 0.7551, 0.25, 0.0853], ["F", "2e", 0.3416, 0.25, 0.7182]], "relaxed_in": "r²SCAN+rVV10", "starting_structure": "a calculated one from the Alexandria database"}, "values": {"sites": {"Tl1": {"Vzz_1e21_V_per_m2": -16.1, "asymmetry": 0.05}, "Tl2": {"Vzz_1e21_V_per_m2": -12.4, "asymmetry": 0.72}, "Tl3": {"Vzz_1e21_V_per_m2": -8.04, "asymmetry": 0.79}, "Te": {"Vzz_1e21_V_per_m2": 4.22, "asymmetry": 0.31}, "I": {"Vzz_1e21_V_per_m2": 5.26, "asymmetry": 0.87, "Vzz_axis": "along b (towards a neighbouring Tl)", "isotope": "127I", "quadrupole_coupling_size_MHz": 87.4, "highest_NQR_line_MHz": 23.6}, "F": {"Vzz_1e21_V_per_m2": -1.83, "asymmetry": 0.27}}}, "ground_state": {"method": "r²SCAN+rVV10", "program": "dft", "energy_above_hull_meV_per_atom": 32, "magnetic_order": "none"}, "notes_on_the_results": {"notes": ["By Löwdin's projections, I's p orbital along the axis of Vzz holds 1.72 electrons, and the two across it 1.75 each on average. These counts move charge from anions to cations, so they compare only between sites with like neighbours, and to about 0.03 electron. In our tests an imbalance of under 0.2 electron followed the gradient poorly.", "Where the asymmetry is near 1, Vzz's sign and axis say little."]}, "run_times": {"this_property": ["r²SCAN+rVV10 single point with electric field gradients (14 atoms, 90 k-points): 14 s on 16 vCPUs (AMD EPYC).", "r²SCAN+rVV10 single point (14 atoms, 90 k-points): 15 s on 16 vCPUs (Intel Xeon).", "Together these used 7.7 vCPU-minutes."]}}